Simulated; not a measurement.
{"formula": "RaSrAm2O6", "space_group": "P2_1/m", "property": "electric field gradients and quadrupole couplings", "method": {"name": "r²SCAN", "program": "dft", "known_error": "In our tests on 74 crystals, none a known magnet or with a U, 83 quadrupole couplings lay typically 10% from the measured ones, but small ones can be far off, and in four salts with nearly degenerate d orbitals Fe's Mössbauer splittings were mostly 1.6 to 3 times too large."}, "notes": ["The gradients are for atoms at rest. Vzz is the tensor's principal value of largest size. A coupling is the size of eQVzz/h, for the isotope's tabulated quadrupole moment Q (Stone, IAEA, INDC(NDS)-0833, 2021). A site's number counts its element's sites in the structure's order.", "Spin–orbit coupling is left out, which can move the gradients at and beside Am. In our tests it moved some heavy elements' by next to nothing, and Bi's in Bi₂Se₃ by over half.", "We haven't compared a gradient at Ra with measurement, so the known error doesn't cover it.", "The gradients are those of the magnetic state, whose order, uneven filling of the orbitals or slight distortion can give a site a gradient or an asymmetry that the structure's symmetry forbids. Where it makes a site's atoms differ, the largest is given. An NQR line leaves out the hyperfine field of that order, which would split it.", "The remaining notes are on the crystal's structure and ground state.", "Nearly all the compounds of Am and Ra from which the hull is built are copies of like elements' compounds, so a missing competing phase is likelier than usual.", "A partly filled 5f shell has several states in r²SCAN, and a calculation can end in one that is up to 0.1 eV per atom above the lowest, with another gap and another ranking of the magnetic orders. In our tests against measurement, r²SCAN bound trivalent americium too weakly, by about 0.8 eV for each Am atom, and tetravalent by 0.4. So it can make americium divalent where it really isn't.", "r²SCAN puts the filled 5f levels of americium too high and the empty ones too low, so the real gap may be much wider than r²SCAN's, as it was by 1.5 to 2 eV in our tests of three dioxides.", "r²SCAN can choose the wrong magnetic order, or give one to a crystal that really has none."], "caution": "Some of these results are doubtful; see the notes after them.", "values": {"sites": {"Ra": {"Vzz_1e21_V_per_m2": -8.27, "asymmetry": 0.8}, "Sr": {"Vzz_1e21_V_per_m2": -7.63, "asymmetry": 0.29, "isotope": "87Sr", "quadrupole_coupling_size_MHz": 56.3, "highest_NQR_line_MHz": 9.32}, "Am1": {"Vzz_1e21_V_per_m2": null}, "Am2": {"Vzz_1e21_V_per_m2": null}, "O1": {"Vzz_1e21_V_per_m2": 2.97, "asymmetry": 0.31, "Vzz_axis": "along b", "isotope": "17O", "quadrupole_coupling_size_MHz": 1.84, "highest_NQR_line_MHz": 0.541}, "O2": {"Vzz_1e21_V_per_m2": 2.81, "asymmetry": 0.14, "Vzz_axis": "along b", "isotope": "17O", "quadrupole_coupling_size_MHz": 1.74, "highest_NQR_line_MHz": 0.52}, "O3": {"Vzz_1e21_V_per_m2": 1.57, "asymmetry": 0.85, "Vzz_axis": "towards a neighbouring Am", "isotope": "17O", "quadrupole_coupling_size_MHz": 0.969, "highest_NQR_line_MHz": 0.262}, "O4": {"Vzz_1e21_V_per_m2": 1.71, "asymmetry": 0.32, "Vzz_axis": "towards a neighbouring Am", "isotope": "17O", "quadrupole_coupling_size_MHz": 1.06, "highest_NQR_line_MHz": 0.312}}}, "structure": {"cell": {"a": 6.169, "b": 8.624, "c": 6.2, "beta": 89.76}, "sites": [["Ra", "2e", 0.0045, 0.25, 0.5188], ["Sr", "2e", 0.4966, 0.25, 0.0293], ["Am", "2a", 0, 0, 0], ["Am", "2d", 0.5, 0, 0.5], ["O", "2e", 0.5572, 0.25, 0.4467], ["O", "2e", 0.9122, 0.25, 1.0145], ["O", "4f", 0.2269, 0.0229, 0.286], ["O", "4f", 0.2808, 0.0514, 0.796]], "relaxed_in": "r²SCAN", "starting_structure": "a guess, made by putting other elements into another crystal's structure, with its cell estimated from like compounds, by learned potentials and a fit to DFT's volumes"}, "ground_state": {"method": "r²SCAN", "program": "dft", "energy_above_hull_meV_per_atom": 30, "magnetic_order": "antiferromagnetic"}, "notes_on_the_results": {"notes": ["In 10²¹ V/m², Vzz comes out as −21.0 (asymmetry 0.22) at Am1 and −17.8 (asymmetry 0.36) at Am2. That isn't given as a value, since the f shell may be partly filled, and this calculation can't be relied on for which of its orbitals are filled.", "By Löwdin's projections, O1's p orbital along the axis of Vzz holds 1.54 electrons, and the two across it 1.66 each on average; O2's p orbital along the axis of Vzz holds 1.54 electrons, and the two across it 1.66 each on average; O4's p orbital along the axis of Vzz holds 1.56 electrons, and the two across it 1.65 each on average. These counts move charge from anions to cations, so they compare only between sites with like neighbours, and to about 0.03 electron. In our tests an imbalance of under 0.2 electron followed the gradient poorly.", "Where the asymmetry is near 1, Vzz's sign and axis say little.", "The remaining notes are on the crystal's structure and ground state.", "The ground state's moments on americium are the spins alone, without the orbital moments that spin–orbit coupling brings. The real moments on americium, and their order, may be quite different, or they may vanish."]}, "run_times": {"this_property": ["r²SCAN single point with electric field gradients (20 atoms, 108 k-points, spin-polarised): 76 s on 16 vCPUs (Intel Xeon).", "r²SCAN single point (20 atoms, 108 k-points, spin-polarised): 1.9 min on 16 vCPUs (Intel Xeon).", "Together these used 50 vCPU-minutes."]}}